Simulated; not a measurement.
{"formula": "ScWF6", "space_group": "R-3", "property": "relaxed structure and formation energy", "method": {"name": "r²SCAN+U (U = 3 eV on W)", "program": "dft", "known_error": "On oxides and halides with a U in our tests, it missed measured formation enthalpies by 0.03 eV per atom and volumes by 1% on average. Its competing phases and elements may have used one too. Put on one zero, their energies agreed within 0.13 meV per atom in nine of ten, but about one magnetic run in fifty ended in another state."}, "notes": ["The values with spin–orbit coupling rest on a further run, with no atom moved and the spins started along c. All the others leave it out.", "The hull is built from a list of measured and predicted phases of these elements, in the same method. Most of those were relaxed by a learned potential and then loosely by DFT, which in a few left the potential's cell as it was.", "The energies of the metals with a U, and of O₂, F₂ and Cl₂, each have a shift that is fitted to measured formation enthalpies.", "In our tests on fluorides of Cr and Co, the method favoured the metal's higher valence by about 0.2 eV per metal atom, which bears on the energy above the hull.", "The formation energy is relative to hcp Sc (ferromagnetic in r²SCAN, unlike the real metal; the moments lower that metal by about 40 meV per Sc atom), W's fitted energy and F₂'s fitted energy.", "Our list of phases has no other structure of this formula, so none was compared.", "Its gap is called direct or indirect in the zone of the magnetic cell, which is twice as large as the crystal's primitive cell and folds its bands.", "The formation energy isn't corrected for spin–orbit coupling.", "The gap in r²SCAN+U may be too narrow, but a U on Mo or W can also open a gap in a crystal that is really a metal.", "The magnetic orders were compared without spin–orbit coupling, which is strong on W, and can change which is lowest.", "r²SCAN+U can choose the wrong magnetic order, or give one to a crystal that really has none."], "values": {"formation_energy_eV_per_atom": -3.384, "energy_above_hull_meV_per_atom": 0, "band_gap_eV": 3.85, "gap_is_direct": true, "least_direct_gap_eV": 3.85, "density_g_per_cm3": 4.74, "volume_Å3_per_atom": 15.01, "magnetic_order": "antiferromagnetic", "kind_of_order_is_decided_in_this_method": true, "net_moment_μB_per_formula_unit": 0.0, "band_gap_with_spin_orbit_eV": 3.73, "dimensions_of_bonding": 3, "is_polar": false, "nearest_neighbours_Å": {"Sc–F": 2.02, "W–F": 2.07}, "neighbours": {"Sc": "6 F at 2.02 Å [ScF₆ octahedron]", "W": "6 F at 2.07 Å [WF₆ octahedron]", "F": "1 Sc at 2.02 Å and 1 W at 2.07 Å (Sc–F–W 147°)"}, "shortest_distances_of_other_pairs_Å": {"Sc–W": 3.92}, "lowest_mixture_of_other_formulas": [{"formula": "ScF3", "space_group": "Pm-3m", "share_of_atoms": 0.5, "formation_energy_eV_per_atom": -4.272, "structure_is_from": "the Materials Project"}, {"formula": "WF3", "space_group": "R-3c", "share_of_atoms": 0.5, "formation_energy_eV_per_atom": -2.493, "structure_is_from": "our own calculations"}], "energy_above_that_mixture_meV_per_atom": -2}, "structure": {"cell": {"a": 5.379, "c": 14.375}, "sites": [["Sc", "3a", 0, 0, 0], ["W", "3b", 0, 0, 0.5], ["F", "18f", 0.0039, 0.3947, 0.7483]], "relaxed_in": "r²SCAN+U (U = 3 eV on W)", "before_relaxation": {"source": "a calculated one from the Alexandria database", "space_group": "R-3", "cell": {"a": 5.714, "c": 14.399}, "sites": [["Sc", "3a", 0, 0, 0], ["W", "3b", 0, 0, 0.5], ["F", "18f", 0.0068, 0.4398, 0.7483]]}}, "notes_on_the_results": {"notes": ["DFT reaches this structure both by itself and after a learned potential has taken the relaxation's first steps. No distortion of lower symmetry was looked for, except any that an order of spins or orbitals brings, so the crystal may be unstable against one.", "The lowest orders that were compared lie within 1 meV per magnetic atom of each other, so in this method the crystal would order only below about 10 K, if at all, unless other pairs of spins couple more strongly.", "Through its 6 F, Sc shares corners with 6 W. Through its 6 F, W shares corners with 6 Sc.", "Occupations of the d shells' natural orbitals, out of 1 for each spin, with U = 3 eV on W: W, majority 0.98 × 3, 0.21 × 2 and minority 0.19 × 2, 0.08 × 3."]}, "run_times": {"relaxation_and_ground_state": ["The learned potential PET-MAD, first guess at the structure, which DFT may not use (8 atoms): 11 s on 4 vCPUs (Intel Xeon).", "r²SCAN+U single point, 8 runs (spin-polarised): from 5 s (8 atoms, 4×4×4 k-mesh, light settings) to 18 s (8 atoms, 7×7×7 k-mesh) on 4 vCPUs (AMD EPYC), summing to 99 s.", "r²SCAN+U single point (16 atoms, 196 k-points, spin-polarised): 11 s on 16 vCPUs (AMD EPYC).", "r²SCAN+U relaxation, 2 runs (8 atoms, spin-polarised): 18 s (4×4×4 k-mesh, 10 steps) and 26 s (50 k-points, 8 steps) on 4 vCPUs (AMD EPYC).", "r²SCAN+U single point (8 atoms, 4×4×4 k-mesh, light settings): 5 s on 4 vCPUs (AMD EPYC).", "r²SCAN+U single point with band energies, 2 runs (16 atoms, 196 k-points, spin-polarised): 15 s (bands at 44 k-points) and 17 s (bands at 47 k-points) on 16 vCPUs (AMD EPYC).", "r²SCAN+U single point with band energies (16 atoms, 32 k-points, bands at 10 k-points, spin-polarised): 17 s on 4 vCPUs (AMD EPYC).", "r²SCAN+U+SOC single point with band energies, 2 runs (16 atoms, 32 k-points): 35 s (bands at 10 k-points) and 2.9 min (with a search for the band edges over many further k-points) on 16 vCPUs (AMD EPYC).", "Together these used 78 vCPU-minutes."]}}